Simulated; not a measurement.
{"material": "amorphous Si₀.₆Hf₀.₄O₂ on 3C-SiC", "family": "amorphous insulators on silicon, germanium and other cubic channels", "design": {"channel": "3C-SiC", "host": "Si", "guest": "Hf", "share": 0.4, "nitrogen": 0}, "what": "one periodic stack of amorphous Si₀.₆Hf₀.₄O₂ and 3C-SiC(001), with two interfaces", "formula": "Hf12C60O80Si88", "method": "A stack is periodic, with two abrupt interfaces on 3C-SiC(001), and has no native oxide, interlayer, hydrogen or fixed charge. Both of the channel's faces end in Si. The insulator has just enough extra anions to take the electrons of the faces' cut bonds. The insulator was melted and quenched between the faces by the learned potential PET-MAD, with every mass set to 25 u, under restraints that keep the channel whole, its back bonds free of anions, the anions apart and the film unpolarised. Then r²SCAN relaxed it for up to about eight steps at one k-point, with the channel's inner planes held, and lined up the two sides by the potentials at their atoms. The insulator's edges are medians over 6 cells of the glass alone, which PET-MAD quenched and r²SCAN relaxed. They are from PBE0 with 1/ε∞ of exact exchange, in one snapshot of PET-MAD's zero-point and 300 K vibrations. The channel's edges are HSE06's at r²SCAN's lattice, with the valence edge raised as spin–orbit coupling raises r²SCAN's. The code is our DFT code, but for the channel's lattice and spin–orbit shift and the glass's ε∞, which are VASP's.", "check_against_measurements": {"summary": "This method failed its check, against internal photoemission from one group on 12 channels and photoemission from seven groups on silicon. Between channels, a change in the insulator's conduction edge over the channel's valence edge was 0.68 eV off (root mean square), where 0.5 was allowed and predicting no change gives 0.70. A change of insulator was 0.69 eV off for electrons, against 0.64, and 0.87 for holes, against 0.92. Without silica, both were about twice as far off as predicting no change. Against internal photoemission, the conduction edges of insulators other than silica lay 0.5 eV too low on silicon, on average, and 0.5 eV too high on germanium. Barriers for holes were 0.7 eV too high on average, and Al₂O₃'s and HfO₂'s on silicon 0.9 to 2.3 eV too high. Nine of the alloy channels weren't compared, SiGe among them. The channel's gap, which the barrier for electrons subtracts, is unchecked, as are the density, the permittivity and the bonds.", "properties": {}}, "caveats": ["The potential feels no long-range field, and it sets where the ions near the interface end up, and so the interface's dipole. Melting eight pairs again in r²SCAN moved their mean barriers by up to 0.7 eV, and the standard errors leave that out.", "A stack has a gap if r²SCAN gives it over 0.3 eV at its one k-point. The others are averaged in, and the mean is unsound if they are the majority.", "By our own rule, a cell is partly crystallised if its cations' strongest Bragg peak is over half a perfect crystal's. Glassy ones have 0.15 to 0.4 of it, and some lie between.", "The hybrid's gaps of these glasses can miss those of real films by about 2 eV either way. Silica's is 9.9 eV against a measured 8.9 (Afanas'ev and Stesmans, 2000)."], "against_photoemission": "This very pair wasn't compared. In the check's SiO₂ on 3C-SiC, the insulator's conduction edge over the channel's valence edge is within 0.1 eV of one group's measured value, and the barrier for holes is 1.09 eV above what follows from that group's gap of the insulator. This design may miss by another amount.", "this_stack": {"electron_barrier_ev": 3.173, "hole_barrier_ev": 2.586, "r2scan_gap_at_one_k_point_ev": 2.599}, "mean_of_all_stacks": {"electron_barrier_ev": 2.93, "hole_barrier_ev": 2.829, "percent_with_a_gap": 100.0}, "partly_crystallised": false, "strongest_bragg_peak_of_the_cations": 0.237, "mean_atom_of_the_channel_faces": {"bonds_to_insulator_anions": 2.0, "bonds_to_insulator_cations": 0.0, "bonds_along_the_face": 0.0, "share_with_under_four_bonds": 0.0}, "largest_force_left_ev_angstrom": 0.111, "quench_ps": 13.8, "structure_from_learned_potential": {"lattice_angstrom": [[8.708, 4.354, 0.0], [-4.354, 8.708, 0.0], [0.0, 0.0, 32.825]], "sites_fractional": [["Si", 0.0123, 0.0064, 0.3966], ["Si", 0.299, 0.0995, 0.3975], ["Si", 0.2294, 0.4139, 0.4023], ["Si", 0.5132, 0.5051, 0.3951], ["Si", 0.3686, 0.78, 0.399], ["Si", 0.7246, 0.919, 0.4029], ["Si", 0.5844, 0.1957, 0.3958], ["Si", 0.8614, 0.3045, 0.4019], ["Si", 0.7964, 0.6022, 0.3957], ["Si", 0.0843, 0.6988, 0.3943], ["C", 0.2505, 0.2555, 0.3672], ["C", 0.3493, 0.9442, 0.3669], ["C", 0.4461, 0.6499, 0.3635], ["C", 0.5493, 0.3497, 0.3633], ["C", 0.65, 0.0479, 0.3655], ["C", 0.7455, 0.7589, 0.3672], ["C", 0.8438, 0.4497, 0.3643], ["C", 0.9487, 0.1608, 0.3681], ["C", 0.0485, 0.8538, 0.363], ["C", 0.1491, 0.5457, 0.3657], ["Si", 0.099, 0.2063, 0.3334], ["Si", 0.2002, 0.8996, 0.3311], ["Si", 0.2979, 0.598, 0.3309], ["Si", 0.3986, 0.301, 0.3314], ["Si", 0.5004, 0.9953, 0.3326], ["Si", 0.5978, 0.7048, 0.3323], ["Si", 0.6983, 0.3992, 0.3305], ["Si", 0.8001, 0.102, 0.3323], ["Si", 0.8969, 0.8024, 0.3315], ["Si", 0.9988, 0.4956, 0.3322], ["C", 0.15, 0.05, 0.2985], ["C", 0.45, 0.15, 0.2985], ["C", 0.35, 0.45, 0.2985], ["C", 0.65, 0.55, 0.2985], ["C", 0.55, 0.85, 0.2985], ["C", 0.85, 0.95, 0.2985], ["C", 0.75, 0.25, 0.2985], ["C", 0.05, 0.35, 0.2985], ["C", 0.95, 0.65, 0.2985], ["C", 0.25, 0.75, 0.2985], ["Si", 0.0, 0.0, 0.2653], ["Si", 0.3, 0.1, 0.2653], ["Si", 0.2, 0.4, 0.2653], ["Si", 0.5, 0.5, 0.2653], ["Si", 0.4, 0.8, 0.2653], ["Si", 0.7, 0.9, 0.2653], ["Si", 0.6, 0.2, 0.2653], ["Si", 0.9, 0.3, 0.2653], ["Si", 0.8, 0.6, 0.2653], ["Si", 0.1, 0.7, 0.2653], ["C", 0.25, 0.25, 0.2321], ["C", 0.35, 0.95, 0.2321], ["C", 0.45, 0.65, 0.2321], ["C", 0.55, 0.35, 0.2321], ["C", 0.65, 0.05, 0.2321], ["C", 0.75, 0.75, 0.2321], ["C", 0.85, 0.45, 0.2321], ["C", 0.95, 0.15, 0.2321], ["C", 0.05, 0.85, 0.2321], ["C", 0.15, 0.55, 0.2321], ["Si", 0.1, 0.2, 0.199], ["Si", 0.2, 0.9, 0.199], ["Si", 0.3, 0.6, 0.199], ["Si", 0.4, 0.3, 0.199], ["Si", 0.5, 1.0, 0.199], ["Si", 0.6, 0.7, 0.199], ["Si", 0.7, 0.4, 0.199], ["Si", 0.8, 0.1, 0.199], ["Si", 0.9, 0.8, 0.199], ["Si", 1.0, 0.5, 0.199], ["C", 0.15, 0.05, 0.1658], ["C", 0.45, 0.15, 0.1658], ["C", 0.35, 0.45, 0.1658], ["C", 0.65, 0.55, 0.1658], ["C", 0.55, 0.85, 0.1658], ["C", 0.85, 0.95, 0.1658], ["C", 0.75, 0.25, 0.1658], ["C", 0.05, 0.35, 0.1658], ["C", 0.95, 0.65, 0.1658], ["C", 0.25, 0.75, 0.1658], ["Si", 0.0, 0.0, 0.1326], ["Si", 0.3, 0.1, 0.1326], ["Si", 0.2, 0.4, 0.1326], ["Si", 0.5, 0.5, 0.1326], ["Si", 0.4, 0.8, 0.1326], ["Si", 0.7, 0.9, 0.1326], ["Si", 0.6, 0.2, 0.1326], ["Si", 0.9, 0.3, 0.1326], ["Si", 0.8, 0.6, 0.1326], ["Si", 0.1, 0.7, 0.1326], ["C", 0.25, 0.25, 0.0995], ["C", 0.35, 0.95, 0.0995], ["C", 0.45, 0.65, 0.0995], ["C", 0.55, 0.35, 0.0995], ["C", 0.65, 0.05, 0.0995], ["C", 0.75, 0.75, 0.0995], ["C", 0.85, 0.45, 0.0995], ["C", 0.95, 0.15, 0.0995], ["C", 0.05, 0.85, 0.0995], ["C", 0.15, 0.55, 0.0995], ["Si", 0.0983, 0.203, 0.0671], ["Si", 0.1989, 0.9035, 0.0673], ["Si", 0.3035, 0.604, 0.0654], ["Si", 0.4016, 0.303, 0.0665], ["Si", 0.4982, 0.9971, 0.0662], ["Si", 0.596, 0.6976, 0.0649], ["Si", 0.7011, 0.3973, 0.0668], ["Si", 0.8014, 0.0974, 0.067], ["Si", 0.8993, 0.7998, 0.0671], ["Si", 0.9992, 0.5009, 0.0671], ["C", 0.1476, 0.0545, 0.0345], ["C", 0.4504, 0.1511, 0.0348], ["C", 0.3568, 0.4557, 0.0304], ["C", 0.6515, 0.545, 0.0329], ["C", 0.5414, 0.8451, 0.0297], ["C", 0.8496, 0.9472, 0.0333], ["C", 0.7526, 0.2454, 0.0339], ["C", 0.0492, 0.3535, 0.0338], ["C", 0.9479, 0.6502, 0.0341], ["C", 0.2488, 0.757, 0.0338], ["Si", 0.0001, 0.0021, 0.0019], ["Si", 0.2944, 0.1183, 0.0033], ["Si", 0.1979, 0.4083, 0.0018], ["Si", 0.5193, 0.4769, 0.9969], ["Si", 0.3753, 0.8276, 0.995], ["Si", 0.7002, 0.8922, 0.0011], ["Si", 0.6056, 0.1818, 0.0029], ["Si", 0.9006, 0.2989, 0.0015], ["Si", 0.8008, 0.5978, 0.0011], ["Si", 0.098, 0.7037, 0.0042], ["O", 0.8275, 0.8149, 0.7275], ["Si", 0.7641, 0.8231, 0.7725], ["O", 0.9051, 0.3837, 0.4435], ["O", 0.7109, 0.6728, 0.7855], ["O", 0.3409, 0.7444, 0.9538], ["O", 0.8278, 0.822, 0.6239], ["O", 0.7337, 0.1881, 0.8321], ["O", 0.655, 0.5512, 0.4198], ["O", 0.0552, 0.8512, 0.9787], ["O", 0.2119, 0.3106, 0.8557], ["O", 0.8447, 0.3355, 0.6669], ["Hf", 0.0507, 0.0078, 0.7838], ["O", 0.0352, 0.3393, 0.7221], ["Si", 0.0383, 0.3369, 0.5624], ["O", 0.546, 0.0596, 0.8641], ["O", 0.6881, 0.2461, 0.91], ["Si", 0.692, 0.1225, 0.8778], ["O", 0.4969, 0.2765, 0.7859], ["O", 0.7778, 0.3671, 0.7732], ["O", 0.2353, 0.6709, 0.5316], ["O", 0.2419, 0.2601, 0.9798], ["O", 0.1708, 0.0922, 0.7252], ["Si", 0.3029, 0.4202, 0.8802], ["O", 0.7298, 0.1014, 0.6919], ["O", 0.0112, 0.9801, 0.6721], ["O", 0.443, 0.1485, 0.4209], ["O", 0.5371, 0.8374, 0.5787], ["Hf", 0.5724, 0.4118, 0.9078], ["O", 0.2184, 0.7438, 0.4206], ["O", 0.6418, 0.9324, 0.4459], ["Hf", 0.5269, 0.0781, 0.8038], ["O", 0.9938, 0.758, 0.8992], ["O", 0.9514, 0.1501, 0.9788], ["O", 0.6952, 0.4509, 0.8494], ["O", 0.3442, 0.9971, 0.805], ["O", 0.1561, 0.4002, 0.4464], ["O", 0.2897, 0.7743, 0.5994], ["O", 0.0995, 0.8687, 0.5136], ["O", 0.2856, 0.9228, 0.6716], ["O", 0.1294, 0.4638, 0.5776], ["Hf", 0.8417, 0.2681, 0.7231], ["O", 0.014, 0.5923, 0.491], ["O", 0.156, 0.8307, 0.7874], ["O", 0.014, 0.3374, 0.5137], ["O", 0.042, 0.089, 0.8402], ["Hf", 0.1928, 0.7308, 0.9093], ["O", 0.9497, 0.3494, 0.8365], ["O", 0.4764, 0.5808, 0.5569], ["O", 0.6116, 0.7486, 0.5054], ["O", 0.6461, 0.9369, 0.7798], ["Si", 0.5867, 0.7024, 0.5526], ["Si", 0.5333, 0.848, 0.4741], ["O", 0.5632, 0.3462, 0.7044], ["Si", 0.2955, 0.8391, 0.814], ["Si", 0.7883, 0.3452, 0.8214], ["O", 0.9062, 0.0979, 0.7523], ["Hf", 0.4249, 0.9066, 0.6266], ["O", 0.3209, 0.0349, 0.5857], ["O", 0.8867, 0.8695, 0.8065], ["O", 0.7993, 0.0071, 0.8924], ["O", 0.389, 0.334, 0.9137], ["Si", 0.4657, 0.2766, 0.7379], ["O", 0.8845, 0.5629, 0.6272], ["O", 0.3798, 0.4595, 0.4213], ["Hf", 0.5761, 0.6284, 0.8277], ["O", 0.7321, 0.6487, 0.5681], ["O", 0.9866, 0.7096, 0.5654], ["O", 0.1414, 0.226, 0.7863], ["O", 0.849, 0.4478, 0.9781], ["O", 0.2627, 0.8244, 0.8628], ["O", 0.4896, 0.1329, 0.6483], ["O", 0.416, 0.9307, 0.4989], ["O", 0.3405, 0.9844, 0.9773], ["O", 0.3555, 0.3106, 0.5985], ["Hf", 0.304, 0.5657, 0.5879], ["O", 0.4165, 0.729, 0.8056], ["O", 0.5605, 0.3205, 0.9778], ["O", 0.8936, 0.3301, 0.5861], ["O", 0.6579, 0.4084, 0.6158], ["O", 0.143, 0.5574, 0.9794], ["Si", 0.166, 0.0325, 0.6772], ["O", 0.5441, 0.5509, 0.9531], ["Si", 0.2515, 0.182, 0.6009], ["Si", 0.822, 0.4083, 0.6242], ["O", 0.3099, 0.3273, 0.7284], ["O", 0.6718, 0.7339, 0.869], ["O", 0.2022, 0.5394, 0.8951], ["O", 0.196, 0.1644, 0.6478], ["O", 0.6522, 0.0395, 0.9784], ["Si", 0.567, 0.0654, 0.6869], ["O", 0.9413, 0.6532, 0.4178], ["O", 0.755, 0.7468, 0.978], ["O", 0.155, 0.0522, 0.4214], ["O", 0.4864, 0.1065, 0.7294], ["O", 0.3901, 0.5343, 0.6423], ["Si", 0.8598, 0.6895, 0.5962], ["O", 0.461, 0.7594, 0.4387], ["O", 0.5824, 0.9046, 0.6725], ["O", 0.4407, 0.4967, 0.8604], ["Hf", 0.4929, 0.3633, 0.6437], ["Si", 0.0814, 0.249, 0.8328], ["Si", 0.0718, 0.7047, 0.5232], ["O", 0.1222, 0.1952, 0.5708], ["Hf", 0.8229, 0.9152, 0.6762], ["O", 0.8776, 0.9567, 0.4219], ["Si", 0.1635, 0.2578, 0.7377], ["Hf", 0.8469, 0.8344, 0.8673], ["O", 0.7197, 0.2388, 0.4216], ["Si", 0.0234, 0.434, 0.4746], ["Hf", 0.2812, 0.8778, 0.5408]]}, "structure_after_r2scan": {"lattice_angstrom": [[8.708, 4.354, 0.0], [-4.354, 8.708, 0.0], [0.0, 0.0, 32.825]], "sites_fractional": [["Si", 0.014, 0.006, 0.3957], ["Si", 0.3007, 0.0989, 0.3967], ["Si", 0.2324, 0.4079, 0.4005], ["Si", 0.5139, 0.5051, 0.3945], ["Si", 0.3712, 0.779, 0.3987], ["Si", 0.7277, 0.916, 0.4022], ["Si", 0.586, 0.1955, 0.3953], ["Si", 0.8656, 0.3011, 0.4021], ["Si", 0.7989, 0.6015, 0.3957], ["Si", 0.0859, 0.6972, 0.3946], ["C", 0.2531, 0.2532, 0.3658], ["C", 0.3507, 0.943, 0.3667], ["C", 0.4478, 0.6501, 0.363], ["C", 0.5503, 0.3493, 0.363], ["C", 0.6508, 0.0464, 0.3656], ["C", 0.7479, 0.7578, 0.3668], ["C", 0.8465, 0.4482, 0.3649], ["C", 0.9501, 0.1601, 0.3674], ["C", 0.0495, 0.852, 0.3629], ["C", 0.15, 0.5441, 0.3658], ["Si", 0.1, 0.2055, 0.333], ["Si", 0.2009, 0.8988, 0.3313], ["Si", 0.2987, 0.598, 0.3311], ["Si", 0.4001, 0.3007, 0.3311], ["Si", 0.5011, 0.9951, 0.3327], ["Si", 0.599, 0.7046, 0.3322], ["Si", 0.6997, 0.399, 0.3309], ["Si", 0.8007, 0.1018, 0.3325], ["Si", 0.8981, 0.8021, 0.3315], ["Si", 0.9996, 0.4953, 0.3324], ["C", 0.15, 0.05, 0.2985], ["C", 0.45, 0.15, 0.2985], ["C", 0.35, 0.45, 0.2985], ["C", 0.65, 0.55, 0.2985], ["C", 0.55, 0.85, 0.2985], ["C", 0.85, 0.95, 0.2985], ["C", 0.75, 0.25, 0.2985], ["C", 0.05, 0.35, 0.2985], ["C", 0.95, 0.65, 0.2985], ["C", 0.25, 0.75, 0.2985], ["Si", 0.0, 0.0, 0.2653], ["Si", 0.3, 0.1, 0.2653], ["Si", 0.2, 0.4, 0.2653], ["Si", 0.5, 0.5, 0.2653], ["Si", 0.4, 0.8, 0.2653], ["Si", 0.7, 0.9, 0.2653], ["Si", 0.6, 0.2, 0.2653], ["Si", 0.9, 0.3, 0.2653], ["Si", 0.8, 0.6, 0.2653], ["Si", 0.1, 0.7, 0.2653], ["C", 0.25, 0.25, 0.2321], ["C", 0.35, 0.95, 0.2321], ["C", 0.45, 0.65, 0.2321], ["C", 0.55, 0.35, 0.2321], ["C", 0.65, 0.05, 0.2321], ["C", 0.75, 0.75, 0.2321], ["C", 0.85, 0.45, 0.2321], ["C", 0.95, 0.15, 0.2321], ["C", 0.05, 0.85, 0.2321], ["C", 0.15, 0.55, 0.2321], ["Si", 0.1, 0.2, 0.199], ["Si", 0.2, 0.9, 0.199], ["Si", 0.3, 0.6, 0.199], ["Si", 0.4, 0.3, 0.199], ["Si", 0.5, 1.0, 0.199], ["Si", 0.6, 0.7, 0.199], ["Si", 0.7, 0.4, 0.199], ["Si", 0.8, 0.1, 0.199], ["Si", 0.9, 0.8, 0.199], ["Si", 1.0, 0.5, 0.199], ["C", 0.15, 0.05, 0.1658], ["C", 0.45, 0.15, 0.1658], ["C", 0.35, 0.45, 0.1658], ["C", 0.65, 0.55, 0.1658], ["C", 0.55, 0.85, 0.1658], ["C", 0.85, 0.95, 0.1658], ["C", 0.75, 0.25, 0.1658], ["C", 0.05, 0.35, 0.1658], ["C", 0.95, 0.65, 0.1658], ["C", 0.25, 0.75, 0.1658], ["Si", 0.0, 0.0, 0.1326], ["Si", 0.3, 0.1, 0.1326], ["Si", 0.2, 0.4, 0.1326], ["Si", 0.5, 0.5, 0.1326], ["Si", 0.4, 0.8, 0.1326], ["Si", 0.7, 0.9, 0.1326], ["Si", 0.6, 0.2, 0.1326], ["Si", 0.9, 0.3, 0.1326], ["Si", 0.8, 0.6, 0.1326], ["Si", 0.1, 0.7, 0.1326], ["C", 0.25, 0.25, 0.0995], ["C", 0.35, 0.95, 0.0995], ["C", 0.45, 0.65, 0.0995], ["C", 0.55, 0.35, 0.0995], ["C", 0.65, 0.05, 0.0995], ["C", 0.75, 0.75, 0.0995], ["C", 0.85, 0.45, 0.0995], ["C", 0.95, 0.15, 0.0995], ["C", 0.05, 0.85, 0.0995], ["C", 0.15, 0.55, 0.0995], ["Si", 0.0988, 0.2031, 0.0667], ["Si", 0.1989, 0.9036, 0.0669], ["Si", 0.3035, 0.6038, 0.0649], ["Si", 0.402, 0.3024, 0.0661], ["Si", 0.4982, 0.9967, 0.0662], ["Si", 0.5965, 0.6968, 0.065], ["Si", 0.701, 0.3968, 0.0666], ["Si", 0.8021, 0.0966, 0.0672], ["Si", 0.8996, 0.7992, 0.0668], ["Si", 0.9997, 0.5008, 0.0667], ["C", 0.148, 0.0551, 0.0341], ["C", 0.4505, 0.15, 0.0344], ["C", 0.358, 0.4549, 0.0294], ["C", 0.651, 0.5441, 0.0322], ["C", 0.5424, 0.8446, 0.0303], ["C", 0.8495, 0.9469, 0.0335], ["C", 0.754, 0.2443, 0.0343], ["C", 0.0502, 0.3543, 0.0328], ["C", 0.9483, 0.649, 0.0334], ["C", 0.2483, 0.7568, 0.0333], ["Si", 0.9994, 0.0023, 0.0019], ["Si", 0.2954, 0.1162, 0.0024], ["Si", 0.1997, 0.4076, 0.0006], ["Si", 0.5214, 0.4746, 0.9955], ["Si", 0.3792, 0.8263, 0.9959], ["Si", 0.7009, 0.8901, 0.0013], ["Si", 0.6082, 0.177, 0.0038], ["Si", 0.9005, 0.2975, 0.0012], ["Si", 0.8005, 0.5964, 0.0008], ["Si", 0.0965, 0.7065, 0.0031], ["O", 0.8756, 0.7666, 0.7306], ["Si", 0.8121, 0.7713, 0.7758], ["O", 0.9144, 0.3669, 0.4453], ["O", 0.7582, 0.6195, 0.7866], ["O", 0.3608, 0.7353, 0.9554], ["O", 0.8592, 0.7634, 0.6255], ["O", 0.7804, 0.1402, 0.8363], ["O", 0.6562, 0.5506, 0.4188], ["O", 0.0503, 0.8536, 0.9792], ["O", 0.2588, 0.2672, 0.8531], ["O", 0.8843, 0.2809, 0.667], ["Hf", 0.0941, 0.9536, 0.7849], ["O", 0.0783, 0.2838, 0.7224], ["Si", 0.0828, 0.2856, 0.5613], ["O", 0.5946, 0.0141, 0.8693], ["O", 0.7333, 0.2127, 0.9135], ["Si", 0.7379, 0.0831, 0.8833], ["O", 0.5384, 0.2206, 0.7879], ["O", 0.8193, 0.3085, 0.7742], ["O", 0.2722, 0.623, 0.5324], ["O", 0.2462, 0.2597, 0.9783], ["O", 0.212, 0.0368, 0.7245], ["Si", 0.35, 0.3653, 0.8812], ["O", 0.7738, 0.0442, 0.6926], ["O", 0.0516, 0.9207, 0.6717], ["O", 0.4445, 0.1476, 0.42], ["O", 0.5727, 0.7923, 0.5768], ["Hf", 0.612, 0.3758, 0.9118], ["O", 0.2209, 0.7436, 0.42], ["O", 0.6505, 0.9175, 0.4461], ["Hf", 0.5759, 0.0268, 0.8091], ["O", 0.0365, 0.7088, 0.9023], ["O", 0.9513, 0.1498, 0.9787], ["O", 0.7395, 0.4031, 0.8495], ["O", 0.3976, 0.9396, 0.8107], ["O", 0.1648, 0.3702, 0.4439], ["O", 0.3349, 0.7175, 0.6012], ["O", 0.1347, 0.8247, 0.5178], ["O", 0.3256, 0.8694, 0.6713], ["O", 0.1747, 0.4103, 0.5775], ["Hf", 0.8842, 0.2136, 0.7235], ["O", 0.0407, 0.5589, 0.4923], ["O", 0.2088, 0.7835, 0.7851], ["O", 0.0465, 0.2986, 0.5132], ["O", 0.0878, 0.0386, 0.8413], ["Hf", 0.2331, 0.6691, 0.9113], ["O", 0.9968, 0.3004, 0.8355], ["O", 0.5199, 0.5345, 0.5552], ["O", 0.6292, 0.7134, 0.5015], ["O", 0.6952, 0.8856, 0.7847], ["Si", 0.6233, 0.662, 0.549], ["Si", 0.5495, 0.8253, 0.4741], ["O", 0.6085, 0.2883, 0.7062], ["Si", 0.3428, 0.7811, 0.8145], ["Si", 0.8332, 0.2952, 0.8227], ["O", 0.9515, 0.0449, 0.7527], ["Hf", 0.4694, 0.8502, 0.6282], ["O", 0.361, 0.9809, 0.589], ["O", 0.9357, 0.8164, 0.8097], ["O", 0.8463, 0.9674, 0.8976], ["O", 0.4424, 0.2695, 0.9105], ["Si", 0.5104, 0.2178, 0.7397], ["O", 0.9067, 0.5044, 0.624], ["O", 0.3793, 0.4605, 0.4199], ["Hf", 0.6247, 0.5798, 0.8295], ["O", 0.7759, 0.6164, 0.5612], ["O", 0.0317, 0.6571, 0.5694], ["O", 0.1867, 0.1681, 0.7863], ["O", 0.8466, 0.4455, 0.9768], ["O", 0.2978, 0.75, 0.8616], ["O", 0.5318, 0.075, 0.6504], ["O", 0.4419, 0.9049, 0.5029], ["O", 0.3407, 0.9803, 0.9771], ["O", 0.3982, 0.2551, 0.6003], ["Hf", 0.351, 0.5127, 0.5876], ["O", 0.4654, 0.6742, 0.8048], ["O", 0.5702, 0.3152, 0.9777], ["O", 0.9425, 0.2673, 0.5869], ["O", 0.6971, 0.3349, 0.6133], ["O", 0.1467, 0.5602, 0.9774], ["Si", 0.2048, 0.9775, 0.6769], ["O", 0.5467, 0.5335, 0.9496], ["Si", 0.2912, 0.1293, 0.6011], ["Si", 0.8602, 0.3449, 0.6231], ["O", 0.3549, 0.2668, 0.7282], ["O", 0.7221, 0.6902, 0.8698], ["O", 0.2488, 0.4726, 0.9028], ["O", 0.228, 0.1105, 0.6471], ["O", 0.6529, 0.0362, 0.9786], ["Si", 0.6105, 0.008, 0.6889], ["O", 0.9435, 0.6505, 0.4184], ["O", 0.7536, 0.7449, 0.9779], ["O", 0.1564, 0.0523, 0.4201], ["O", 0.5324, 0.0484, 0.7315], ["O", 0.444, 0.4813, 0.6414], ["Si", 0.8925, 0.6373, 0.5952], ["O", 0.4626, 0.7531, 0.4385], ["O", 0.6246, 0.847, 0.6746], ["O", 0.4825, 0.4549, 0.863], ["Hf", 0.5365, 0.3053, 0.6451], ["Si", 0.1274, 0.198, 0.8327], ["Si", 0.1085, 0.6603, 0.5258], ["O", 0.1722, 0.1447, 0.5673], ["Hf", 0.8641, 0.8569, 0.6778], ["O", 0.8796, 0.9579, 0.4208], ["Si", 0.2067, 0.2011, 0.7377], ["Hf", 0.8934, 0.7952, 0.8713], ["O", 0.7212, 0.239, 0.4207], ["Si", 0.0413, 0.4016, 0.4752], ["Hf", 0.3169, 0.8313, 0.544]]}, "definitions": "The barrier for holes is the channel's valence edge less the insulator's, and that for electrons is the insulator's conduction edge less the channel's. By our own rule, the glass's valence edge passes over one filled level for every 20 anions, which in oxides usually puts it 0.2 to 0.7 eV under the highest, and with nitrogen can put it further. Its conduction edge passes over up to as many empty levels that are spread over fewer than ten atoms.", "run_times": ["r²SCAN and HSE06 on the channel's crystal in our DFT code (8 atoms): 9 s on 16 vCPUs (AMD EPYC).", "melt, quench and vibrations of the glass with PET-MAD, 6 runs (105 atoms): 2,410 to 2,754 s each on 4 vCPUs (AMD EPYC).", "r²SCAN relaxation of the glass in our DFT code, 6 runs (105 atoms): 123 to 707 s each on 16 vCPUs (AMD EPYC, Intel Xeon).", "levels of the glass in our DFT code, once with HSE06 and twice with dielectric-dependent PBE0, 6 runs (105 atoms): 325 to 522 s each on 16 vCPUs (AMD EPYC).", "melt and quench of the insulator on the channel with PET-MAD, 10 runs (240 atoms): 622 to 1,269 s each on 16 vCPUs (AMD EPYC, Intel Xeon).", "r²SCAN relaxation of the stack in our DFT code, 10 runs (240 atoms): 90 to 323 s each on 16 vCPUs (AMD EPYC, Intel Xeon)."]}